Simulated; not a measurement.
{"material": "amorphous Zr₈₅Ti₁₅ oxide", "family": "optical oxide films and glasses", "design": {"base": "Zr", "second": "Ti", "second_percent": 15, "third": null, "third_percent": 0, "fourth": null, "fourth_percent": 0}, "nominal_atomic_percent": {"O": 66.67, "Ti": 5.0, "Zr": 28.33}, "method": "One cell of this glass, which learned potentials quenched from the melt and DFT then relaxed. One cell's values scatter about the glass's. Springs kept the hot anions from pairing. So fast a quench leaves more disorder than a real glass has, and the composition may really crystallise or unmix. VASP then calculated the cells in r²SCAN+rVV10 at one k-point, without spin. A cell counts as relaxed if no force is over 0.15 eV/Å. A learned potential proposes how the ions follow a strain or a field, and directions in which it slides are pinned. That can leave one cell's modulus a fifth too high. The moduli are Voigt's averages, an upper bound. Neighbours are counted within 1.32 times the cation's usual distance to its three nearest anions, and their means are over the cations. The mean bond length averages each kind of bond's median. The formation energy is from the elements' crystals and molecules, whose runs had their own cutoff and k-meshes, with no correction. The electrons' responses are plain r²SCAN's. The spectrum is of independent electrons on a finer mesh, with the empty bands raised by HSE06's shift. Tauc's line is fitted where α is 30,000 to 200,000 per cm, and no gap is given where it ends well below the cells' lowest transitions. The index is at 633 nm, from ε∞ in a finite field, with that spectrum's dispersion.", "check_against_measurements": {"summary": "Against measurements on dense films and bulk glasses of oxides and oxynitrides, this method's mean error, and its root-mean-square error in a change, were: density 1% low and 5% (45 cases); Young's modulus 18% low and 21% (29 cases); index 1% high and 3% (34 cases); dielectric constant κ 3% low and 37% (76 cases); Tauc gap 13% low and 23% (31 cases, and 1 with no value). Over amorphous materials of all sorts, they were 1% high and 2% for 50 bond lengths, and 1% high and 13% for 53 coordination numbers. No formation energy or thermal conductivity was compared.", "properties": {"density": {"bar": "met", "least_change_taken_as_resolved": "12%"}, "Young's modulus": {"bar": "missed, with an error in a change of 21% (23% among films), against a bar of 11% and 64% for predicting no change", "least_change_taken_as_resolved": "26%"}, "refractive index": {"bar": "missed, with an error in a change of 4.1% among films, against a bar of 3.5% and 19% for predicting no change", "least_change_taken_as_resolved": "7%"}, "dielectric constant κ": {"bar": "missed, with an error in a change of 37% (45% among films), against a bar of 15% and 90% for predicting no change", "least_change_taken_as_resolved": "57%"}, "Tauc gap": {"bar": "missed, with an error in a change of 23%, against a bar of 9% and 39% for predicting no change", "least_change_taken_as_resolved": "26%"}, "mean bond length": {"bar": "missed, with an error in a change of 2.7% among films, against a bar of 2% and 22% for predicting no change", "least_change_taken_as_resolved": "4%"}, "mean coordination number": {"bar": "missed, with an error in a change of 13% (15% among films), against a bar of 10% and 69% for predicting no change", "least_change_taken_as_resolved": "17%"}}}, "known_limit": "In the comparison with measurements, five of nine films with much La or Zr had a calculated κ of 1.6 to 1.8 times the measured one, though two of LaLuO₃ had a third too little. So a rise in κ that comes from adding either may not be real.", "atoms_in_the_cell": {"O": 66, "Ti": 5, "Zr": 28}, "density_g_per_cm3": 5.159, "youngs_modulus_gpa": 126.313, "mean_coordination": 6.333, "mean_bond_length_angstrom": 2.096, "formation_energy_ev_per_atom": -3.59, "static_dielectric_constant": 22.931, "refractive_index": 2.197, "tauc_gap_ev": 4.399, "bulk_modulus_gpa": 129.723, "shear_modulus_gpa": 47.212, "electronic_dielectric_constant": 4.646, "hse06_gap_between_levels_at_gamma_ev": 4.467, "failures": [], "structure_from_the_learned_potential": {"cubic_cell_side_angstrom": 10.736, "positions_angstrom": {"O": [[8.03, 3.989, 0.429], [4.904, 4.553, 0.02], [8.075, 1.135, 0.867], [0.837, 7.598, 1.508], [6.563, 4.225, 5.329], [6.979, 6.321, 0.237], [10.419, 1.394, 6.504], [3.58, 10.11, 5.037], [1.124, 9.257, 6.427], [9.46, 6.414, 7.496], [1.605, 2.33, 2.866], [10.351, 0.111, 1.444], [6.817, 1.144, 3.469], [4.183, 7.375, 4.081], [10.018, 10.083, 8.076], [9.68, 4.029, 6.071], [5.4, 1.777, 5.599], [4.695, 0.435, 10.708], [9.845, 2.35, 8.902], [4.594, 7.294, 6.517], [1.974, 6.612, 6.558], [10.399, 2.807, 0.613], [4.594, 10.233, 2.516], [2.228, 8.793, 10.157], [8.355, 4.664, 8.858], [4.092, 4.393, 5.705], [0.47, 4.757, 9.089], [9.022, 8.648, 6.286], [6.1, 5.089, 7.962], [7.866, 0.612, 8.853], [0.72, 0.486, 9.912], [7.214, 6.615, 5.824], [6.703, 9.245, 1.378], [4.075, 2.246, 3.356], [7.507, 2.842, 7.121], [9.47, 9.418, 3.929], [1.954, 0.823, 7.776], [10.066, 6.438, 4.978], [7.307, 8.103, 8.354], [2.408, 2.525, 10.404], [6.173, 2.903, 9.296], [9.908, 4.601, 2.54], [2.437, 1.881, 5.28], [9.35, 7.185, 2.646], [1.421, 7.92, 3.955], [6.679, 9.238, 4.521], [6.83, 6.794, 3.234], [8.194, 0.435, 5.979], [2.205, 10.481, 1.717], [4.07, 2.224, 8.091], [0.287, 7.859, 8.775], [1.146, 4.589, 4.698], [3.377, 9.445, 7.634], [5.147, 8.66, 9.744], [5.549, 2.439, 1.378], [8.92, 8.971, 10.206], [0.941, 10.644, 4.102], [4.358, 7.687, 1.392], [4.767, 4.778, 3.213], [9.808, 5.872, 0.224], [2.291, 5.196, 2.513], [7.513, 3.924, 2.85], [9.671, 2.009, 3.824], [2.589, 5.931, 10.57], [5.662, 10.409, 6.86], [1.33, 3.543, 7.015]], "Ti": [[9.692, 4.225, 10.054], [9.224, 8.232, 8.056], [8.663, 1.546, 7.572], [6.614, 0.211, 5.273], [6.678, 4.578, 9.806]], "Zr": [[0.43, 6.095, 3.246], [9.388, 0.221, 10.173], [0.45, 5.429, 6.758], [8.954, 2.635, 2.138], [5.475, 3.309, 7.125], [2.972, 3.857, 3.996], [1.17, 1.502, 1.058], [5.377, 5.976, 5.092], [2.679, 8.149, 5.563], [10.255, 10.226, 5.692], [8.062, 4.979, 6.801], [5.346, 8.646, 7.715], [1.152, 2.472, 8.623], [0.859, 6.808, 10.4], [4.499, 2.482, 10.343], [3.642, 0.663, 6.688], [6.248, 0.602, 1.541], [0.302, 9.311, 2.631], [2.876, 0.591, 3.58], [5.938, 3.027, 3.728], [8.48, 7.662, 4.511], [7.045, 8.204, 10.422], [1.369, 9.677, 8.488], [0.312, 2.674, 5.096], [3.732, 9.428, 0.488], [3.834, 5.732, 1.302], [5.514, 8.444, 3.034], [8.232, 5.644, 1.842]]}}, "structure_relaxed_by_dft": {"cubic_cell_side_angstrom": 10.741, "positions_angstrom": {"O": [[8.037, 3.977, 0.425], [4.901, 4.539, 0.019], [8.07, 1.127, 0.868], [0.816, 7.603, 1.5], [6.579, 4.239, 5.34], [6.98, 6.32, 0.238], [10.433, 1.398, 6.525], [3.591, 10.12, 5.039], [1.124, 9.266, 6.424], [9.444, 6.419, 7.522], [1.636, 2.335, 2.851], [10.36, 0.138, 1.449], [6.825, 1.15, 3.486], [4.167, 7.382, 4.065], [10.016, 10.094, 8.077], [9.692, 4.023, 6.095], [5.413, 1.787, 5.627], [4.71, 0.43, 10.71], [9.847, 2.354, 8.899], [4.593, 7.307, 6.488], [1.97, 6.613, 6.547], [10.405, 2.791, 0.603], [4.594, 10.241, 2.521], [2.234, 8.811, 10.149], [8.355, 4.647, 8.86], [4.109, 4.392, 5.696], [0.45, 4.792, 9.093], [9.05, 8.65, 6.279], [6.108, 5.115, 7.973], [7.859, 0.627, 8.847], [0.719, 0.49, 9.909], [7.214, 6.632, 5.832], [6.687, 9.246, 1.383], [4.098, 2.23, 3.393], [7.505, 2.856, 7.13], [9.482, 9.418, 3.919], [1.963, 0.812, 7.762], [10.062, 6.428, 4.999], [7.311, 8.131, 8.359], [2.412, 2.509, 10.393], [6.167, 2.915, 9.283], [9.916, 4.586, 2.53], [2.436, 1.885, 5.287], [9.35, 7.163, 2.663], [1.407, 7.92, 3.954], [6.684, 9.241, 4.532], [6.817, 6.794, 3.245], [8.202, 0.435, 5.982], [2.207, 10.484, 1.714], [4.059, 2.234, 8.089], [0.283, 7.872, 8.771], [1.14, 4.587, 4.702], [3.387, 9.447, 7.631], [5.159, 8.668, 9.748], [5.541, 2.432, 1.378], [8.923, 8.995, 10.225], [0.952, 10.648, 4.105], [4.362, 7.688, 1.391], [4.773, 4.771, 3.204], [9.797, 5.863, 0.229], [2.291, 5.202, 2.527], [7.52, 3.914, 2.847], [9.689, 2.004, 3.843], [2.585, 5.947, 10.59], [5.673, 10.415, 6.865], [1.332, 3.549, 7.023]], "Ti": [[9.689, 4.211, 10.058], [9.225, 8.242, 8.048], [8.66, 1.562, 7.569], [6.615, 0.21, 5.28], [6.688, 4.584, 9.816]], "Zr": [[0.428, 6.087, 3.261], [9.384, 0.24, 10.177], [0.45, 5.429, 6.794], [8.976, 2.631, 2.149], [5.467, 3.337, 7.134], [2.97, 3.848, 3.994], [1.186, 1.493, 1.047], [5.385, 5.991, 5.077], [2.679, 8.152, 5.562], [10.267, 10.244, 5.683], [8.066, 4.985, 6.799], [5.345, 8.643, 7.714], [1.162, 2.441, 8.611], [0.837, 6.801, 10.398], [4.504, 2.47, 10.329], [3.659, 0.672, 6.688], [6.248, 0.603, 1.562], [0.306, 9.314, 2.617], [2.882, 0.585, 3.579], [5.944, 3.036, 3.753], [8.484, 7.667, 4.516], [7.053, 8.213, 10.431], [1.371, 9.684, 8.488], [0.332, 2.676, 5.117], [3.742, 9.423, 0.48], [3.839, 5.727, 1.306], [5.51, 8.448, 3.037], [8.228, 5.636, 1.852]]}}, "run_times": ["melt and quench on the learned potential PET-MAD-S 1.6 (with VASP's single points, to correct its pressure), 6 runs (99 atoms): 7,423 to 11,488 s each on 4 vCPUs (AMD EPYC).", "r²SCAN+rVV10 relaxation in VASP, 6 runs (99 atoms): 463 to 1,003 s each on 16 vCPUs (AMD EPYC, Intel Xeon).", "r²SCAN response to a field in VASP, 4 runs (99 atoms): 1,675 to 2,412 s each on 16 vCPUs (AMD EPYC, Intel Xeon).", "r²SCAN+rVV10 force constants in VASP, 4 runs (99 atoms): 513 to 1,324 s each on 16 vCPUs (AMD EPYC, Intel Xeon).", "r²SCAN+rVV10 elastic constants in VASP, 6 runs (99 atoms): 853 to 1,987 s each on 16 vCPUs (AMD EPYC, Intel Xeon).", "HSE06 levels in VASP, 4 runs (99 atoms): 273 to 326 s each on 16 vCPUs (AMD EPYC).", "r²SCAN optical spectrum in VASP, 4 runs (99 atoms): 637 to 1,588 s each on 16 vCPUs (AMD EPYC, Intel Xeon)."]}